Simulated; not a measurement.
{"material": "amorphous Be₂Ta₂O₇ on GaN", "family": "amorphous insulators on GaN and silicon carbide", "design": {"channel": "GaN", "host": "Ta", "guest": "Be", "share": 0.5, "nitrogen": 0}, "what": "one cell of amorphous Be₂Ta₂O₇", "formula": "Be20Ta20O70", "method": "Quenched from the melt with the learned potential PET-MAD, which also gave the vibrations, and relaxed with its cell in r²SCAN (our DFT code). The gap with vibrations is from one snapshot, so its difference from the gap at rest is noisy. A gap is at Γ. It passes over one filled level for every 20 anions, and up to as many empty ones that are spread over fewer than ten atoms. The optical permittivity is from r²SCAN in VASP.", "check_against_measurements": {"summary": "Barriers for holes were compared with 18 photoemission values from three groups, mostly of simple oxides on GaN. A change of insulator within one group's values was 0.63 eV off, against 1.03 eV for predicting no change, but among the metal oxides alone it was hardly better than predicting no change. Barriers for electrons failed the same check (1.6 eV off, no better than no change), and oxynitrides, the interface's own dipole and the other properties are unchecked.", "properties": {"barrier for holes": {"bar": "missed, with an error in a change of 0.63 eV, where 0.5 was allowed and predicting no change gives 1.03", "least_change_taken_as_resolved": "0.65 eV"}}, "failed": {"barrier for electrons": "an error in a change of 1.63 eV, against a bar of 0.50 and 1.60 for predicting no change"}}, "known_limit": "Against 12 measured cases on GaN and SiC, ten of this method's conduction edges were within about 0.8 eV, as often high as low. MgO's was about 3 eV too low, and that of an oxide of Al and Ti 1.5 eV too high. So a change in the barrier for electrons between insulators was no better than predicting none.", "caveats": ["By our own rule, a cell is partly crystallised if its cations' strongest Bragg peak is over half a perfect crystal's. Glassy ones have 0.15 to 0.4 of it, and some lie between.", "The hybrid's gaps of these glasses can miss those of real films by about 2 eV either way. Silica's is 9.9 eV against a measured 8.9 (Afanas'ev and Stesmans, 2000), and MgO's barriers on GaN are 2.3 eV for holes and 0.1 for electrons, against a measured 1.2 and 2.8 (Supardan and colleagues, 2019)."], "quench_ps": 14.4, "partly_crystallised": false, "density_g_cm3": 5.785, "optical_permittivity_zz": 3.412, "gap_ev": {"r2scan": 4.136, "hse06": 5.248, "dielectric_dependent_pbe0": 6.431, "dielectric_dependent_pbe0_with_vibrations": 6.528}, "cations": {"Be": {"anions_around": 3.55, "median_bond_angstrom": 1.596}, "Ta": {"anions_around": 5.55, "median_bond_angstrom": 1.966}}, "largest_force_left_ev_angstrom": 0.046, "structure_from_learned_potential": {"lattice_angstrom": [[11.22, 0.0, 0.0], [0.0, 11.22, 0.0], [0.0, 0.0, 11.22]], "sites_fractional": [["Be", 0.7155, 0.2245, 0.1507], ["O", 0.3059, 0.3774, 0.2063], ["O", 0.346, 0.0395, 0.6128], ["Be", 0.6256, 0.6088, 0.2375], ["O", 0.9477, 0.2598, 0.3075], ["O", 0.8682, 0.8548, 0.5874], ["O", 0.6709, 0.5493, 0.1101], ["Ta", 0.3111, 0.341, 0.3759], ["O", 0.0445, 0.1527, 0.5053], ["O", 0.4579, 0.254, 0.3909], ["O", 0.145, 0.3114, 0.3589], ["O", 0.817, 0.6415, 0.4781], ["O", 0.8184, 0.8726, 0.1153], ["O", 0.8986, 0.5565, 0.0931], ["Ta", 0.1899, 0.0545, 0.5141], ["Be", 0.0347, 0.373, 0.2813], ["Ta", 0.7109, 0.0365, 0.3862], ["O", 0.4159, 0.0285, 0.8693], ["Be", 0.3237, 0.5008, 0.1348], ["Ta", 0.6093, 0.4247, 0.0162], ["O", 0.2055, 0.2355, 0.0287], ["Be", 0.0419, 0.2296, 0.3954], ["Be", 0.9496, 0.9403, 0.126], ["O", 0.0085, 0.4886, 0.362], ["Ta", 0.454, 0.8321, 0.2376], ["O", 0.9853, 0.2264, 0.9288], ["O", 0.2087, 0.1072, 0.8567], ["O", 0.0399, 0.6799, 0.5338], ["O", 0.1494, 0.9643, 0.674], ["Ta", 0.3754, 0.5099, 0.8806], ["Ta", 0.1533, 0.7337, 0.1836], ["O", 0.4049, 0.4703, 0.7123], ["O", 0.6188, 0.9915, 0.9835], ["O", 0.6428, 0.4318, 0.6251], ["Be", 0.3964, 0.5368, 0.5821], ["Be", 0.4835, 0.9881, 0.0085], ["O", 0.5022, 0.6814, 0.2242], ["Ta", 0.1545, 0.6194, 0.6636], ["O", 0.4991, 0.2451, 0.6621], ["O", 0.6226, 0.5147, 0.341], ["O", 0.0309, 0.7431, 0.2976], ["Ta", 0.3445, 0.1719, 0.9509], ["Be", 0.9255, 0.1193, 0.5738], ["O", 0.8026, 0.2624, 0.757], ["O", 0.3472, 0.4667, 0.4693], ["Be", 0.4787, 0.3524, 0.7483], ["Be", 0.8947, 0.1794, 0.2147], ["Ta", 0.2959, 0.9503, 0.7738], ["Ta", 0.7894, 0.6865, 0.0737], ["O", 0.629, 0.8326, 0.5748], ["Be", 0.1455, 0.5452, 0.9451], ["O", 0.0581, 0.8633, 0.0871], ["O", 0.4443, 0.6565, 0.9068], ["Ta", 0.7521, 0.4137, 0.7557], ["Ta", 0.0534, 0.7984, 0.916], ["Be", 0.1155, 0.1854, 0.9316], ["O", 0.25, 0.6017, 0.201], ["Ta", 0.7552, 0.9256, 0.9333], ["O", 0.84, 0.2612, 0.0992], ["O", 0.4543, 0.4793, 0.0499], ["O", 0.0055, 0.9465, 0.8634], ["O", 0.6574, 0.7471, 0.9821], ["O", 0.0337, 0.4667, 0.9084], ["O", 0.6095, 0.2831, 0.0935], ["O", 0.4226, 0.101, 0.075], ["O", 0.947, 0.0982, 0.7055], ["O", 0.2811, 0.8367, 0.2204], ["O", 0.2671, 0.0279, 0.3812], ["O", 0.4608, 0.8548, 0.0614], ["O", 0.0634, 0.3835, 0.1399], ["O", 0.5247, 0.6128, 0.5508], ["O", 0.3037, 0.6555, 0.5981], ["Ta", 0.4773, 0.7751, 0.5644], ["O", 0.2239, 0.568, 0.8193], ["O", 0.0606, 0.7154, 0.766], ["Ta", 0.6878, 0.5272, 0.4877], ["Ta", 0.9522, 0.8139, 0.4515], ["O", 0.3973, 0.3126, 0.8737], ["O", 0.8153, 0.4165, 0.4761], ["O", 0.9452, 0.0743, 0.1357], ["O", 0.8196, 0.8988, 0.3531], ["O", 0.8659, 0.5079, 0.6872], ["O", 0.2779, 0.2216, 0.5157], ["O", 0.2248, 0.8488, 0.8803], ["O", 0.7342, 0.7097, 0.2343], ["O", 0.8121, 0.095, 0.4983], ["O", 0.0913, 0.476, 0.6082], ["O", 0.4035, 0.8384, 0.7047], ["Be", 0.9031, 0.1473, 0.0211], ["Be", 0.7462, 0.8585, 0.6472], ["O", 0.0662, 0.9266, 0.4621], ["O", 0.8263, 0.0794, 0.9225], ["O", 0.7305, 0.8919, 0.7775], ["O", 0.5682, 0.0595, 0.4736], ["Be", 0.7395, 0.8494, 0.2426], ["O", 0.2486, 0.4693, 0.0086], ["Be", 0.2008, 0.3565, 0.103], ["Be", 0.0294, 0.9991, 0.741], ["Ta", 0.94, 0.4057, 0.0232], ["Be", 0.516, 0.75, 0.9825], ["O", 0.6096, 0.9148, 0.2694], ["O", 0.1209, 0.666, 0.018], ["O", 0.7385, 0.1414, 0.2593], ["O", 0.8838, 0.7551, 0.9419], ["Be", 0.8868, 0.1624, 0.8143], ["O", 0.5791, 0.4234, 0.8444], ["O", 0.4285, 0.8271, 0.4167], ["Ta", 0.9505, 0.5201, 0.5079], ["Ta", 0.4451, 0.1618, 0.5355], ["O", 0.7781, 0.4329, 0.9346]]}, "structure_after_r2scan": {"lattice_angstrom": [[11.074, -0.006, 0.096], [-0.006, 11.506, 0.011], [0.096, 0.011, 11.083]], "sites_fractional": [["Be", 0.7092, 0.2261, 0.1484], ["O", 0.2991, 0.3821, 0.2063], ["O", 0.3241, 0.0639, 0.6387], ["Be", 0.6404, 0.6146, 0.2586], ["O", 0.9462, 0.256, 0.3014], ["O", 0.8734, 0.8614, 0.5878], ["O", 0.6798, 0.5336, 0.1452], ["Ta", 0.3041, 0.3414, 0.3767], ["O", 0.0372, 0.1515, 0.5023], ["O", 0.444, 0.2414, 0.3698], ["O", 0.1305, 0.3304, 0.3683], ["O", 0.8436, 0.6563, 0.4725], ["O", 0.8209, 0.8716, 0.098], ["O", 0.901, 0.549, 0.0927], ["Ta", 0.1812, 0.0548, 0.5256], ["Be", 0.0296, 0.3709, 0.2703], ["Ta", 0.713, 0.0316, 0.3781], ["O", 0.4192, 0.0156, 0.8763], ["Be", 0.3204, 0.5024, 0.1338], ["Ta", 0.6094, 0.4334, 0.0379], ["O", 0.2146, 0.2332, 0.0346], ["Be", 0.0343, 0.238, 0.3996], ["Be", 0.9525, 0.9406, 0.1179], ["O", 0.0022, 0.5, 0.3173], ["Ta", 0.4618, 0.8232, 0.239], ["O", 0.993, 0.2288, 0.9258], ["O", 0.2104, 0.0998, 0.8712], ["O", 0.0645, 0.6936, 0.5229], ["O", 0.132, 0.9717, 0.6818], ["Ta", 0.3849, 0.509, 0.8788], ["Ta", 0.157, 0.7359, 0.1791], ["O", 0.3977, 0.4474, 0.7108], ["O", 0.6272, 0.9841, 0.9913], ["O", 0.6429, 0.4088, 0.6184], ["Be", 0.4059, 0.5233, 0.5857], ["Be", 0.4892, 0.9751, 0.0117], ["O", 0.511, 0.6767, 0.2314], ["Ta", 0.161, 0.6207, 0.659], ["O", 0.4792, 0.2336, 0.6323], ["O", 0.6456, 0.5432, 0.3764], ["O", 0.0322, 0.7445, 0.295], ["Ta", 0.3536, 0.1587, 0.9606], ["Be", 0.9166, 0.1208, 0.5734], ["O", 0.8298, 0.3044, 0.7595], ["O", 0.357, 0.4596, 0.4689], ["Be", 0.4361, 0.3176, 0.7292], ["Be", 0.8907, 0.1775, 0.2084], ["Ta", 0.2915, 0.9575, 0.7772], ["Ta", 0.7893, 0.6767, 0.0697], ["O", 0.6339, 0.8127, 0.5884], ["Be", 0.1473, 0.5432, 0.9366], ["O", 0.0616, 0.8615, 0.0841], ["O", 0.4337, 0.6594, 0.8923], ["Ta", 0.7258, 0.4279, 0.7654], ["Ta", 0.0504, 0.7917, 0.9125], ["Be", 0.1222, 0.1857, 0.9397], ["O", 0.2509, 0.605, 0.1956], ["Ta", 0.7744, 0.9514, 0.93], ["O", 0.8371, 0.2607, 0.0966], ["O", 0.4504, 0.4946, 0.0558], ["O", 0.9717, 0.9383, 0.8708], ["O", 0.6485, 0.7001, 0.9853], ["O", 0.0317, 0.47, 0.8988], ["O", 0.5988, 0.2881, 0.1035], ["O", 0.4285, 0.0847, 0.085], ["O", 0.9358, 0.1038, 0.7077], ["O", 0.2851, 0.834, 0.2248], ["O", 0.3078, 0.0235, 0.4206], ["O", 0.4677, 0.8416, 0.0592], ["O", 0.0632, 0.3756, 0.1297], ["O", 0.5325, 0.6021, 0.5804], ["O", 0.3174, 0.6477, 0.5968], ["Ta", 0.477, 0.7617, 0.5727], ["O", 0.2267, 0.5642, 0.8113], ["O", 0.0655, 0.7195, 0.7577], ["Ta", 0.7041, 0.5424, 0.5273], ["Ta", 0.9588, 0.8179, 0.4507], ["O", 0.415, 0.2861, 0.8696], ["O", 0.8454, 0.4381, 0.5037], ["O", 0.9405, 0.0728, 0.1223], ["O", 0.8297, 0.9022, 0.3444], ["O", 0.7812, 0.5664, 0.7031], ["O", 0.2614, 0.2198, 0.5041], ["O", 0.2148, 0.8547, 0.881], ["O", 0.7451, 0.7148, 0.2332], ["O", 0.8077, 0.0931, 0.4941], ["O", 0.0888, 0.4879, 0.5949], ["O", 0.3903, 0.8478, 0.6924], ["Be", 0.9004, 0.1574, 0.0141], ["Be", 0.75, 0.8512, 0.655], ["O", 0.0775, 0.9313, 0.4534], ["O", 0.8126, 0.1101, 0.9113], ["O", 0.736, 0.8914, 0.785], ["O", 0.5662, 0.0446, 0.4659], ["Be", 0.7484, 0.8493, 0.234], ["O", 0.2491, 0.465, 0.0015], ["Be", 0.2034, 0.3556, 0.0974], ["Be", 0.0074, 0.9995, 0.7494], ["Ta", 0.9388, 0.4063, 0.0162], ["Be", 0.5136, 0.7358, 0.9788], ["O", 0.616, 0.9094, 0.2648], ["O", 0.1243, 0.666, 0.0101], ["O", 0.7361, 0.1386, 0.2526], ["O", 0.8902, 0.73, 0.9384], ["Be", 0.8906, 0.1899, 0.8089], ["O", 0.5697, 0.4554, 0.8628], ["O", 0.4407, 0.8102, 0.4204], ["Ta", 0.9727, 0.5391, 0.4706], ["Ta", 0.4306, 0.1413, 0.5071], ["O", 0.7684, 0.4324, 0.9482]]}, "run_times": ["r²SCAN and HSE06 on the channel's crystal in our DFT code (4 atoms): 11 s on 16 vCPUs (Intel Xeon).", "melt, quench and vibrations of the glass with PET-MAD, 6 runs (110 atoms): 1,181 to 3,179 s each on 4 vCPUs (AMD EPYC, Intel Xeon).", "r²SCAN relaxation of the glass in our DFT code, 6 runs (110 atoms): 138 to 606 s each on 16 vCPUs (AMD EPYC, Intel Xeon).", "levels of the glass in our DFT code, once with HSE06 and twice with dielectric-dependent PBE0, 6 runs (110 atoms): 315 to 373 s each on 16 vCPUs (AMD EPYC, Intel Xeon).", "melt and quench of the insulator on the channel with PET-MAD, 10 runs (298 atoms): 707 to 2,955 s each on 16 vCPUs (AMD EPYC, Intel Xeon).", "r²SCAN relaxation of the stack in our DFT code, 10 runs (388 atoms): 319 to 701 s each on 16 vCPUs (AMD EPYC, Intel Xeon)."]}